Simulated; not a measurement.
{"molecule": "Al(CH2tBu)Cl2", "what": "The cross section and rate for the ionisation of dichloro(neopentyl)aluminium by electrons, with its polarisability, in the gas", "formula": "C5H11AlCl2", "ligands": {"CH2tBu": "neopentyl"}, "about": "Each species is calculated as one molecule in vacuum, in its lowest form found. Molecules are chosen to fill series, and some have never been made.", "series": ["The ions of M(CH2tBu)Cl2, in the gas", "The ions of AlCl2X, in the gas"], "method": {"structure": "The lowest form found of the neutral, a singlet, from starts that the learned potential OrbMol-v2 proposed. It was relaxed in ωB97X-D3(BJ), in PySCF.", "cross_section": "The binary-encounter-Bethe (BEB) model of Kim and Rudd (Phys. Rev. A 50, 3954), a formula with no fitted constant, on the binding and kinetic energies of Hartree–Fock orbitals from PySCF 2.15.1. Those are in def2-TZVP. The level with the largest share (97%) of the orbital that ωB97X-D3(BJ)'s ion lacks is moved to ωB97M-V's vertical ionisation energy, as is any that lies above that, and the others keep Hartree–Fock's energies, which are often too deep. The rates depend strongly on those levels, so they're rougher than the peak. It's the total over all the ions that a collision gives, but leaves out excitation followed by autoionisation. Orbitals of like energies are listed together. Atoms beyond Ne have that basis uncontracted, and SBKJC core potentials, after Huo and Kim (Chem. Phys. Lett. 319, 576). Ionisation from those cores is left out.", "on_G₀W₀'s_levels": "The same sum, on ωB97X-D3(BJ)'s orbitals in that basis, with their binding energies from PySCF's G₀W₀ (density-fitted, by analytic continuation), and with no level moved. Each estimates a band of the photoelectron spectrum, without spin–orbit coupling, though beyond about 20 eV a real band often breaks up into satellites. Levels that DFT puts deeper than 40 eV only keep DFT's energies, and are marked so. A level's make-up is Löwdin's, in the free atoms' orbitals.", "dipole_and_polarisability": "ωB97M-V without its VV10 term, in PySCF, with all electrons in x2c-TZVPPall and diffuse functions. The polarisability is the electronic part alone, from the dipole in small static fields."}, "checks_against_measurements": ["On 13 measured peak cross sections of main-group molecules (etchants, CO2 and halides of Si, Ga, Ge and Sn), BEB on Hartree–Fock's levels is off by a mean of 1.54 Å² (20.6%), and it misses the limits that were set beforehand (20% in values, 50% in their differences, and 85% of those with the right sign). Its mean signed error is -9.8%, and its largest is 3.71 Å². Its differences between related molecules are 38% off, and 10 of the 11 that are clearly not zero have the right sign. On those 13, BEB on G₀W₀'s levels is off by 22.7%, and misses the limits too. On 7 more (alcohols, oxides of nitrogen and C2H2), which are too few to judge, the two are off by 12.5% and 20.6%, or 16.1% and 19.5% with a rough value for SiMe4.", "The rates, and the cross sections away from the peak, aren't checked.", "On 240 measured photoelectron bands up to 20 eV, of 50 small closed-shell molecules with no metal (matched in order), G₀W₀ is off by a mean of 0.24 eV (1.6%) and at most 1.0 eV, which passes the limit of 3% that was set beforehand. On 58 measured first bands of closed shells, many with heavy atoms, G₀W₀ is off by a mean of 0.15 eV (1.3%) and at most 0.5 eV, which passes the limit of 3% that was set beforehand. Radicals' aren't checked.", "On 16 measured polarisabilities (of hydrides, halides, three metallocenes and OsO4), ωB97M-V is off by a mean of 0.31 Å³ (3.6%), which passes the limit of 6% that was set beforehand, as do its trends. It had no case like this one, so this counts as unchecked."], "vertical_ionisation_energy_eV": {"ωB97M-V": 10.14, "PBE0-D3(BJ)": 9.85, "r²SCAN-D4": 9.63, "B2GP-PLYP-D3(BJ)": 10.09, "CCSD(T)": 10.22}, "Hartree–Fock_orbitals_[binding_eV,kinetic_eV,electrons]": [[11.1, 30.3, 2, "moved to the ionisation energy"], [12.2, 25.1, 2], [12.5, 23.1, 2], [12.7, 32.6, 4], [13.0, 23.7, 4], [13.5, 29.2, 2], [13.9, 24.2, 2], [14.3, 27.5, 4], [15.1, 25.5, 2], [15.5, 24.2, 2], [15.8, 21.9, 2], [16.9, 24.9, 4], [17.2, 23.9, 2], [20.2, 34.3, 2], [25.3, 34.2, 4], [25.9, 34.4, 2], [29.3, 14.4, 4], [30.4, 33.8, 2], [305.6, 435.9, 10]], "BEB_cross_section_Å²": {"12 eV": 0.25, "15 eV": 2.03, "20 eV": 7.03, "30 eV": 14.2, "50 eV": 20.2, "70 eV": 21.4, "100 eV": 20.7, "200 eV": 16.2, "500 eV": 9.35, "1000 eV": 5.63}, "its_peak": {"eV": 72, "Å²": 21.4}, "BEB_rate_coefficient_for_Maxwellian_electrons_m³_per_s": {"kT = 2 eV": {"value": 3e-16, "with_the_methods'_highest_and_lowest_ionisation_energies": [2.9e-16, 3.4e-16]}, "kT = 3 eV": {"value": 3.1e-15, "with_the_methods'_highest_and_lowest_ionisation_energies": [3e-15, 3.3e-15]}, "kT = 5 eV": {"value": 2.4e-14, "with_the_methods'_highest_and_lowest_ionisation_energies": [2.4e-14, 2.5e-14]}, "kT = 10 eV": {"value": 1.4e-13, "with_the_methods'_highest_and_lowest_ionisation_energies": [1.4e-13, 1.4e-13]}}, "on_G₀W₀'s_levels": {"G₀W₀_levels_[binding_eV,kinetic_eV,electrons,make-up]": [[10.4, 31.0, 2, "62% C 2p, 22% Cl 3p"], [11.6, 25.4, 2, "89% Cl 3p"], [11.9, 23.4, 2, "96% Cl 3p"], [11.9, 33.4, 4, "64% C 2p"], [12.2, 25.7, 2, "57% Cl 3p, 24% C 2p"], [12.4, 22.9, 2, "78% Cl 3p"], [12.7, 29.0, 2, "53% C 2p, 22% H 1s"], [13.2, 25.3, 2, "63% Cl 3p"], [13.5, 27.7, 4, "48% C 2p, 35% H 1s"], [14.2, 26.2, 2, "52% C 2p, 29% H 1s"], [14.5, 24.8, 2, "53% C 2p, 30% H 1s"], [14.9, 22.0, 2, "40% Cl 3p, 31% C 2p"], [15.7, 25.3, 4, "65% C 2p, 25% H 1s"], [16.0, 24.1, 2, "61% C 2p, 26% H 1s"], [18.2, 35.2, 2, "40% C 2p, 28% H 1s"], [22.0, 34.6, 2, "48% C 2s, 26% H 1s"], [22.7, 35.2, 4, "47% C 2s, 33% H 1s"], [24.8, 14.7, 4, "83% Cl 3s"], [26.1, 34.1, 2, "63% C 2s"], [279.7, 435.5, 10, "99% C 1s", "DFT's"]], "BEB_cross_section_Å²": {"12 eV": 0.258, "15 eV": 2.88, "20 eV": 8.65, "30 eV": 16.6, "50 eV": 22.8, "70 eV": 23.9, "100 eV": 22.9, "200 eV": 17.7, "500 eV": 10.2, "1000 eV": 6.1}, "its_peak": {"eV": 70, "Å²": 23.9}, "BEB_rate_coefficient_for_Maxwellian_electrons_m³_per_s": {"kT = 2 eV": 3.9e-16, "kT = 3 eV": 3.9e-15, "kT = 5 eV": 2.9e-14, "kT = 10 eV": 1.6e-13}, "agreement": "Its first level, at 10.42 eV, is 3% above ωB97M-V's vertical ionisation energy. Its peak is 12% above that on Hartree–Fock's levels, and its rate at kT = 3 eV is 28% above theirs."}, "in_ωB97M-V": {"dipole_moment_D": 2.76, "mean_polarisability_Å³": 16.8}, "atoms_in_ωB97X-D3(BJ)_Å": "Al 0.000 0.000 0.000; C -1.044 -3.487 2.096; C -1.091 -2.431 0.982; C -2.183 -1.397 1.307; C -1.420 -3.111 -0.354; C 0.274 -1.699 0.880; H -0.849 -3.021 3.075; H -1.997 -4.038 2.163; H -0.242 -4.218 1.903; H -2.312 -0.666 0.478; H -1.945 -0.832 2.223; H -3.170 -1.866 1.441; H -1.447 -2.387 -1.185; H -2.403 -3.609 -0.309; H -0.664 -3.874 -0.600; H 0.654 -1.477 1.893; H 1.024 -2.341 0.390; Cl -0.353 0.210 -2.053; Cl 0.062 1.791 1.081", "run_times": ["ωB97X-D3(BJ) relaxations of a neutral species, with its vibrations, and its single points in four functionals and with spin–orbit coupling, and its ions at that structure, its Hartree–Fock orbitals and its dipole in small fields, in PySCF (19 atoms): 662 s on 8 vCPUs (AMD EPYC).", "ωB97X-D3(BJ) single points of a neutral and its cation, with the neutral's Hartree–Fock orbitals and G0W0 levels, in PySCF (19 atoms): 207 s on 8 vCPUs (AMD EPYC)."]}